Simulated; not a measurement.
{"material": "amorphous Si₆₆Ca₃₄ oxynitride with 19% N", "nominal_atomic_percent": {"Ca": 13.51, "N": 11.45, "O": 48.81, "Si": 26.23}, "how_its_cells_were_made": "The learned potential PET-MAD-S 1.6 cooled 6 melts of about 102 atoms (starting temperature 3700 to 4100 K) at 82 to 90 K/ps, with its pressure corrected to DFT's, to 45% of their starting temperature, and then to 300 K in a few ps. VASP, in r²SCAN+rVV10 without spin, then relaxed each glass's atoms and volume at 0 K. Springs kept the hot anions from pairing. So fast a quench leaves more disorder than a real glass has, and the composition may really crystallise or unmix.", "cell": "Number 3 of 6. One cell's values scatter about the glass's.", "atoms_in_the_cell": {"Ca": 14, "N": 12, "O": 50, "Si": 27}, "structure": {"method": "A learned potential's quench, last relaxed in r²SCAN+rVV10 by our DFT code.", "cubic_cell_side_angstrom": 11.119, "positions_angstrom": {"Ca": [[3.78, 3.2, 10.95], [9.54, 7.6, 3.97], [1.68, 8.97, 8.52], [11.03, 10.75, 3.29], [7.51, 0.94, 6.52], [3.61, 4.03, 2.92], [9.95, 8.67, 7.07], [6.51, 9.01, 8.44], [4.68, 6.09, 7.96], [1.79, 4.77, 6.39], [9.33, 10.65, 0.1], [9.34, 3.26, 8.86], [5.05, 0.75, 3.5], [1.42, 1.27, 9.07]], "N": [[0.31, 7.02, 0.21], [7.8, 8.52, 5.68], [1.51, 5.46, 2.14], [4.17, 4.26, 6.11], [10.14, 5.07, 3.49], [5.71, 4.31, 3.74], [1.38, 6.5, 4.4], [1.54, 3.74, 4.25], [6.27, 6.05, 6.13], [9.34, 1.18, 4.65], [1.55, 1.15, 2.85], [9.14, 6.17, 5.73]], "O": [[7.14, 1.96, 3.09], [3.2, 10.61, 1.48], [10.97, 9.6, 1.18], [7.16, 10.83, 4.33], [9.86, 1.58, 7.21], [5.71, 1.93, 5.66], [6.18, 6.93, 9.48], [10.2, 0.94, 9.66], [5.28, 9.03, 4.59], [3.02, 10.78, 8.64], [7.06, 11.11, 10.43], [7.78, 4.77, 8.9], [3.89, 2.07, 1.87], [7.36, 8.89, 0.5], [8.8, 6.79, 10.29], [3.67, 1.84, 7.37], [10.29, 4.72, 0.85], [8.07, 7.28, 7.88], [5.94, 10.68, 1.85], [2.75, 8.65, 5.14], [1.0, 7.6, 6.88], [2.12, 1.53, 0.05], [4.9, 9.79, 10.66], [1.72, 8.2, 2.23], [0.06, 8.9, 4.78], [5.25, 1.99, 10.06], [4.04, 7.93, 0.91], [0.89, 3.47, 8.37], [10.63, 8.43, 9.25], [8.77, 6.76, 1.85], [6.2, 6.73, 1.67], [2.47, 5.59, 8.49], [8.08, 3.79, 4.72], [3.34, 1.97, 4.74], [10.34, 3.63, 5.85], [7.96, 4.21, 2.09], [1.5, 4.55, 10.73], [4.1, 10.66, 6.17], [5.67, 0.15, 8.17], [4.54, 8.29, 7.18], [10.9, 5.69, 9.12], [0.22, 10.6, 7.79], [8.67, 10.43, 7.96], [7.51, 8.52, 3.08], [7.57, 1.87, 8.61], [4.22, 5.15, 0.88], [0.78, 1.48, 5.45], [2.11, 9.06, 10.86], [8.95, 0.07, 2.25], [3.82, 6.58, 3.01]], "Si": [[7.43, 7.73, 1.67], [1.75, 2.06, 4.23], [4.18, 9.06, 5.82], [7.64, 6.3, 9.2], [4.28, 2.55, 6.0], [2.21, 6.84, 2.93], [9.37, 4.69, 5.05], [5.52, 4.88, 5.3], [7.15, 3.57, 3.39], [1.27, 7.96, 5.35], [4.61, 6.55, 1.51], [10.38, 7.03, 9.95], [0.66, 5.43, 0.7], [6.39, 1.16, 9.38], [0.93, 8.51, 0.81], [6.25, 10.19, 0.42], [9.97, 0.23, 8.22], [6.91, 9.2, 4.47], [8.23, 0.75, 3.49], [1.21, 4.85, 9.14], [9.24, 5.16, 2.02], [0.73, 5.01, 3.61], [7.71, 6.9, 6.27], [10.35, 1.95, 5.68], [4.08, 0.27, 7.65], [3.58, 9.42, 0.45], [2.61, 1.08, 1.52]]}}, "density": {"method": "The volume that VASP's r²SCAN+rVV10 gave after the learned potential's quench.", "known_error": "It was 4% from the measured density (root mean square) in 45 oxide glasses and dense films.", "g_per_cm3": 2.76}, "thermal_conductivity": {"method": "Calculated by the harmonic theory of Allen and Feldman, in r²SCAN+rVV10 without spin, by our plane-wave PAW DFT code. That relaxed the cell's atoms again at its volume, to 0.003 eV/Å, and found its force constants by perturbation theory, at 500 eV and Γ. They were interpolated to 4×4×4 wavevectors, with the long-ranged forces of the Born charges. A mode's diffusivity sums its couplings to the others by the heat flux, and we gave that sum's delta function a Gaussian's standard deviation of 1.3 meV, which is four spacings of the lower half of the modes. The modes have Bose–Einstein statistics, and the structure is frozen at every temperature. Anharmonicity, the long free paths of sound waves, any electrons' heat and a film's interfaces are left out.", "known_error": "It usually reads low, and it failed its check on films. For about 55 bulk oxide glasses at room temperature, it gave a median 0.8 of the measured value, and 0.65 to 1.1 for eight in ten. About a quarter of those were measured as diffusivities, which we multiplied by our own heat capacities. For 19 oxide and nitride films the median was 0.8 too, but that range was 0.5 to 1.6, and it predicted the changes between one laboratory's films no better than assuming none. In–Zn and In–Ga–Zn oxides read 0.45 to 0.75, and no oxide of Hf or Zr could be checked. Other temperatures are nearly unchecked, and the cold values can be much lower still, as Si₃N₄'s was at 100 K.", "at_300_k_w_per_m_k": 0.853, "along_x_y_and_z_at_300_k_w_per_m_k": [0.912, 0.898, 0.749], "by_temperature_w_per_m_k": {"100 K": 0.422, "150 K": 0.596, "200 K": 0.714, "250 K": 0.795, "300 K": 0.853, "400 K": 0.929, "500 K": 0.975, "600 K": 1.0}}, "dielectric_response": {"method": "Perturbation theory in r²SCAN+rVV10 by our DFT code, on a shifted 2×2×2 mesh, with the ions' part from the harmonic modes at Γ. One soft mode can dominate that part in a cell.", "known_error": "These weren't themselves checked against measurements. In 356 oxide cells both constants were a median 2% above those of a method in VASP, whose static constant erred by about 25% against measured oxides. That one was 1.6 to 1.8 times too high for five of nine films with much La or Zr, and only 0.4 to 0.6 of the four highest measured constants, those of Nb₂O₅, SrTa₂O₆, LaLuO₃ and a bismuth borate.", "electronic_dielectric_constant": 2.83, "static_dielectric_constant": 7.88, "mean_born_charges_e": {"Ca": 2.36, "N": -2.15, "O": -1.82, "Si": 3.1}}, "run_times": ["r²SCAN+rVV10 relaxation, perturbation theory with a field and Allen–Feldman sums in our DFT code (103 atoms): 462 s on 16 vCPUs (AMD EPYC)."]}